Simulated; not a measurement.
{"formula": "Tm2Te3", "space_group": "Fddd", "property": "relaxed structure and formation energy", "method": {"name": "r²SCAN+rVV10", "program": "our DFT code", "known_error": "On compounds with a large volume per atom in our tests, it missed measured formation enthalpies by 0.06 eV per atom and volumes by 1.7% on average. Its competing phases and elements may have used any of our builds. Put on one zero, their energies agreed within 0.13 meV per atom in nine of ten, but about one magnetic run in fifty ended in another state."}, "notes": ["A learned potential took the relaxation's first steps, and DFT finished it. No distortion of lower symmetry was looked for, except any that an order of spins or orbitals brings, so the crystal may be unstable against one.", "The values with spin–orbit coupling rest on a further run, with no atom moved. All the others leave it out. In our tests on six compounds, our DFT code and VASP differed by 0.01 eV per atom on average in the coupling's effect on the formation energy.", "The hull is built from a list of measured and predicted phases of these elements, in the same method. Most of those were relaxed by a learned potential and then loosely by DFT, which in a few left the potential's cell as it was.", "A label such as Tm1 counts that element's sites, in the structure's order.", "Tm is calculated as trivalent, with its 4f electrons held in the core, so their moment and levels are left out. Its PAW file is pslibrary's, regenerated with an added f projector that was set by agreement with VASP.", "Holding 4f in the core leaves false steps in formation energy from one lanthanide to the next. The energy above the hull mostly cancels these steps. A frozen 4f shell overstates the lanthanides' contraction. In our r²SCAN tests against measured cells, insulators' volumes were typically 2% too large with Pr or Nd and 1 to 2% too small with Dy to Tm, against 0.5% too large with Y, La or Lu. Tm's empty 4f level may really lie below the conduction band, and narrow the gap.", "Without spin–orbit coupling, a narrow gap in r²SCAN+rVV10 of a compound of Sb, Te, Hg or Tl can be too wide as well as too narrow.", "With spin–orbit coupling a gap in r²SCAN+rVV10 is usually too narrow, so it needn't be nearer the real one than the gap without.", "Its values with spin–orbit coupling are our DFT code's without it, plus the changes that VASP finds in r²SCAN, since our DFT code can't add it with our PAW files that hold 4f electrons in the core."], "structure": {"origin_choice": 2, "cell": {"a": 8.553, "b": 12.073, "c": 25.591}, "sites": [["Tm", "16g", 0.125, 0.125, 0.0422], ["Tm", "16g", 0.125, 0.125, 0.3753], ["Te", "16e", 0.378, 0.125, 0.125], ["Te", "32h", 0.1245, 0.3756, 0.2082]], "relaxed_in": "r²SCAN+rVV10", "before_relaxation": {"source": "a calculated one from the Materials Project", "space_group": "Fddd", "origin_choice": 2, "cell": {"a": 8.625, "b": 12.172, "c": 25.836}, "sites": [["Tm", "16g", 0.125, 0.125, 0.0421], ["Tm", "16g", 0.125, 0.125, 0.3756], ["Te", "16e", 0.3751, 0.125, 0.125], ["Te", "32h", 0.1228, 0.3742, 0.2076]]}}, "values": {"formation_energy_eV_per_atom": -1.636, "energy_above_hull_meV_per_atom": 0, "band_gap_eV": 0.81, "gap_is_direct": true, "least_direct_gap_eV": 0.81, "density_g_per_cm3": 7.25, "volume_Å3_per_atom": 33.03, "magnetic_order_without_4f_moments": "none", "formation_energy_with_spin_orbit_eV_per_atom": -1.619, "band_gap_with_spin_orbit_eV": 0.48, "least_direct_gap_with_spin_orbit_eV": 0.48, "dimensions_of_bonding": 3, "is_polar": false, "nearest_neighbours_Å": {"Tm–Te": 3.01}, "neighbours": {"Tm1": "6 Te at 3.03 Å [TmTe₆ octahedron]", "Tm2": "6 Te (2 at 3.01 and 4 at 3.02 Å) [TmTe₆ octahedron]", "Te1": "4 Tm (2 at 3.02 and 2 at 3.03 Å)", "Te2": "4 Tm (1 at 3.01, 1 at 3.02 and 2 at 3.03 Å)"}, "lowest_mixture_of_other_formulas": [{"formula": "Tm15Te22", "space_group": "C2/m", "share_of_atoms": 0.74, "formation_energy_eV_per_atom": -1.581, "structure_is_by_analogy": true}, {"formula": "Tm5Te8", "space_group": "C2/m", "share_of_atoms": 0.26, "formation_energy_eV_per_atom": -1.506, "structure_is_from": "Alexandria"}], "energy_above_that_mixture_meV_per_atom": -75}, "notes_on_the_results": {"notes": ["Through its 6 Te, Tm1 shares edges with 8 Tm, and corners with 2 Tm (Tm–Te–Tm 179°). Through its 6 Te, Tm2 shares edges with 7 Tm, and corners with 4 Tm (Tm–Te–Tm 179°).", "The formation energy is relative to hcp Tm (taken without spin, though weak 5d moments would lower that metal by about 25 meV per atom in r²SCAN with 4f frozen) and trigonal Te.", "Learned potentials relaxed some other structures of this formula and put them higher, and DFT didn't calculate them, so one may still be lower. The nearest are in space groups R-3c, Pnma and Ia-3, and are estimated to lie about 35, 45 and 50 meV per atom higher.", "The relaxed crystal is itself among the listed phases, one from the Materials Project, and the Materials Project or the COD lists a sample in its space group.", "No moments survive from a start with parallel spins.", "The band gap is direct, at Γ.", "In VASP's r²SCAN, the gap with spin–orbit coupling is 0.51 eV, against 0.83 eV without it. Its band edges weren't searched for again with spin–orbit coupling, so its gap with that may be too wide."]}, "run_times": {"relaxation_and_ground_state": ["The learned potential PET-OMat, first guess at the structure, which DFT may not use (20 atoms): 8 s on 4 vCPUs (AMD EPYC).", "Our DFT code, r²SCAN+rVV10 single point, 3 runs (20 atoms): from 18 s (15 k-points, spin-polarised) to 38 s (75 k-points) on 4 vCPUs, summing to 82 s.", "Our DFT code, r²SCAN+rVV10 relaxation (20 atoms, 32 k-points, 4 steps): 49 s on 4 vCPUs (Intel Xeon Platinum 8375C).", "Our DFT code, r²SCAN+rVV10 single point with band energies (20 atoms, 48 k-points, bands at 63 k-points): 32 s on 16 vCPUs (AMD EPYC).", "Our DFT code, r²SCAN+rVV10 single point with band energies (20 atoms, 48 k-points, bands at 18 k-points): 36 s on 4 vCPUs (Intel Xeon 6975P-C)."]}}